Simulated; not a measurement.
{"formula": "SrPmAgTe3", "space_group": "P2_1/m", "property": "refractive index and optical absorption", "method": {"name": "r²SCAN+rVV10 by independent particles, moved to HSE06's gap, without excitons, local fields, phonons or spin–orbit coupling", "program": "our DFT code", "known_error": "We have no test with 4f electrons held in the core, and in our tests on 54 other crystals with direct gaps over 1.2 eV, it missed the refractive index measured below the gap by 3% on average."}, "notes": ["If p, d or f levels of Te form a band edge, spin–orbit coupling mixes them, which can brighten a weak or forbidden transition, though not one that parity forbids, and can shrink the spread between polarisations. The 4f electrons of Pm are held in the core, so every transition from or to them is missing, and the real crystal can absorb light below these onsets.", "The onsets share the error of HSE06's gap. In our tests on 80 compounds of Cu or Ag, HSE06 missed the measured gap by 0.35 eV on average, and was usually too narrow.", "Coordinates of k are in the reciprocal axes of the conventional cell.", "The remaining notes are on the crystal's structure and ground state.", "Pm is calculated as trivalent, with its 4f electrons held in the core, so their moment and levels are left out. Its PAW file is pslibrary's, regenerated with an added f projector that was set by agreement with VASP.", "r²SCAN+rVV10 puts Cu's and Ag's filled d levels too high, so such a compound's gap is typically 0.6 to 1.1 eV too narrow, and can close.", "With spin–orbit coupling a gap in r²SCAN+rVV10 is usually too narrow, so it needn't be nearer the real one than the gap without.", "The ground state's values with spin–orbit coupling are our DFT code's without it, plus the changes that VASP finds in r²SCAN, since our DFT code can't add it with our PAW files that hold 4f electrons in the core."], "caution": "Some of these results are doubtful; see the notes after them.", "values": {"refractive_index_at_long_wavelengths": 2.81, "electronic_permittivity": 7.88, "refractive_index_at_589_nm": 3.26, "refractive_index_at_589_nm_by_polarisation": {"at 19° from c": 3.17, "at 33° from a": 3.25, "along b": 3.37}, "birefringence_at_long_wavelengths": 0.051, "birefringence_at_589_nm": 0.197, "abbe_number": null, "onset_of_direct_absorption_at_1_per_μm_eV": 1.74, "onset_above_band_gap_eV": 0.59, "onset_of_direct_absorption_at_10_per_μm_eV": 2.7, "direct_absorption_at_589_nm_per_μm": 1.8, "efficiency_of_an_ideal_solar_cell_0.5_μm_thick_by_direct_absorption_percent": 17.1}, "structure": {"cell": {"a": 9.048, "b": 4.441, "c": 9.961, "beta": 103.81}, "sites": [["Ag", "2e", 0.0819, 0.25, 0.0807], ["Sr", "2e", 0.1932, 0.25, 0.7462], ["Pm", "2e", 0.6778, 0.25, 0.668], ["Te", "2e", 0.0897, 0.25, 0.368], ["Te", "2e", 0.5687, 0.25, 0.3389], ["Te", "2e", 0.7483, 0.25, 0.9885]], "relaxed_in": "r²SCAN+rVV10", "starting_structure": "a calculated one from the Alexandria database"}, "ground_state": {"method": "r²SCAN+rVV10", "program": "our DFT code", "energy_above_hull_meV_per_atom": 0, "magnetic_order_without_4f_moments": "none"}, "notes_on_the_results": {"notes": ["Every transition is moved up by 0.35 eV, which makes the least direct gap 1.22 eV, as in HSE06. The band gap in HSE06 is 1.15 eV, and without phonons nothing is absorbed between the two.", "The transition across r²SCAN+rVV10's least direct gap, at a point near k = (0, 0, 0.2), is forbidden or nearly so: its Kane energy 2|p|²/m is under 0.01 eV. The first transition at that point whose mean Kane energy is 1 eV or more lies 0.97 eV higher.", "Direct absorption that is under 1 per μm, but can still matter in a thick piece, begins at the least direct gap of 1.22 eV.", "Some polarisation reaches 1 per μm at 1.64 eV, and at 2.02 eV all of them do, a spread of 0.38 eV. The first polarisation lies along b and the last at 36° from a, 90° apart.", "Up to 8 eV, the mean ε₂, smoothed by 0.1 eV, has peaks of 11 at 3.1 eV and 10 at 5.4 eV.", "Light of 589 nm lies above the direct gap, so the index there is the real part of a complex one, which we haven't tested and which can change fast with the wavelength. The mean index rises by 0.4650 from 656 to 486 nm, for an Abbe number of 4.9, which doesn't count, since the crystal absorbs at or near those wavelengths.", "Sunlight (AM1.5G) offers 42.4 mA/cm² above the band gap of 1.15 eV, of which a film 500 nm thick on a mirror, with no reflection at its front, absorbs 22.0 by direct transitions. With only the radiative loss of a perfect absorber with that gap, a film's efficiency would be 17.1%.", "Spin–orbit coupling, which is left out, narrows the least direct gap by an estimated 0.15 eV, and may move the onsets by as much.", "The remaining notes are on the crystal's structure and ground state.", "The ground state's band edges weren't searched for again with spin–orbit coupling, so its gap with that may be too wide."]}, "run_times": {"this_property": ["Our DFT code, HSE06 single point with band energies (12 atoms, 48 k-points, bands at 4 k-points): 3.1 min on 32 vCPUs (Intel Xeon).", "Our DFT code, HSE06 single point (12 atoms, 48 k-points): 2.0 min on 32 vCPUs (Intel Xeon).", "Our DFT code, r²SCAN+rVV10 single point with independent-particle optics (12 atoms, 80 k-points, 176 bands, k·p interpolation between the k-points): 69 s on 16 vCPUs (Intel Xeon).", "Our DFT code, r²SCAN+rVV10 single point with independent-particle optics (12 atoms, 80 k-points, 1 k-point for the optics, 40 empty bands): 24 s on 16 vCPUs (Intel Xeon).", "Together these used 3.1 vCPU-hours."]}}